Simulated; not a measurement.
{"formula": "NbPd5Zn4", "space_group": "P4/mmm", "property": "relaxed structure and formation energy", "method": {"name": "r²SCAN", "program": "dft", "known_error": "On alloys and other crystals with few anions or none in our tests, it missed measured formation enthalpies by 0.05 eV per atom and volumes by 1.5% on average. Its competing phases and elements may have used any of our builds. Put on one zero, their energies agreed within 0.13 meV per atom in nine of ten, but about one magnetic run in fifty ended in another state."}, "notes": ["A learned potential took the relaxation's first steps, and DFT finished it. No distortion of lower symmetry was looked for, except any that an order of spins or orbitals brings, so the crystal may be unstable against one.", "The hull is built from a list of measured and predicted phases of these elements, in the same method. Most of those were relaxed by a learned potential and then loosely by DFT, which in a few left the potential's cell as it was.", "In our tests the cohesive energies of 22 transition metals missed by 0.4 eV per atom on average, and a compound carries its elements' errors in proportion.", "The states at the Fermi level are averaged over about 0.1 eV.", "A label such as Pd1 counts that element's sites, in the structure's order.", "The formation energy is relative to bcc Nb, fcc Pd (ferromagnetic in r²SCAN, unlike the real metal; the moments lower that metal by about 10 meV per Pd atom) and hcp Zn.", "Our list of phases has no other structure of this formula, so none was compared."], "structure": {"cell": {"a": 2.864, "c": 17.505}, "sites": [["Nb", "1a", 0, 0, 0], ["Pd", "1d", 0.5, 0.5, 0.5], ["Pd", "2h", 0.5, 0.5, 0.1136], ["Pd", "2h", 0.5, 0.5, 0.3065], ["Zn", "2g", 0, 0, 0.2102], ["Zn", "2g", 0, 0, 0.4033]], "relaxed_in": "r²SCAN", "before_relaxation": {"source": "a calculated one from the Alexandria database", "space_group": "P4/mmm", "cell": {"a": 2.907, "c": 17.571}, "sites": [["Nb", "1a", 0, 0, 0], ["Pd", "1d", 0.5, 0.5, 0.5], ["Pd", "2h", 0.5, 0.5, 0.1124], ["Pd", "2h", 0.5, 0.5, 0.3062], ["Zn", "2g", 0, 0, 0.2089], ["Zn", "2g", 0, 0, 0.4032]]}}, "values": {"formation_energy_eV_per_atom": -0.539, "energy_above_hull_meV_per_atom": 5, "cohesive_energy_eV_per_atom": 3.82, "band_gap_eV": 0.0, "states_at_fermi_level_per_eV_per_atom": 0.35, "unenhanced_sommerfeld_coefficient_mJ_per_K2_per_mol_of_atoms": 0.83, "density_g_per_cm3": 10.25, "volume_Å3_per_atom": 14.36, "magnetic_order": "none", "dimensions_of_bonding": 3, "is_polar": false, "nearest_neighbours_Å": {"Pd–Zn": 2.64, "Nb–Pd": 2.84}, "neighbours": {"Nb": "8 Pd at 2.84 Å and 4 Nb at 2.86 Å [cuboctahedron]", "Pd1": "8 Zn at 2.64 Å and 4 Pd at 2.86 Å [cuboctahedron]", "Pd2": "4 Zn at 2.64 Å, 4 Nb at 2.84 Å and 4 Pd at 2.86 Å [cuboctahedron]", "Pd3": "8 Zn at 2.64 Å and 4 Pd at 2.86 Å [cuboctahedron]", "Zn1": "8 Pd at 2.64 Å and 4 Zn at 2.86 Å [cuboctahedron]", "Zn2": "8 Pd at 2.64 Å and 4 Zn at 2.86 Å [cuboctahedron]"}, "shortest_distances_of_other_pairs_Å": {"Nb–Zn": 3.68}, "lowest_mixture_of_other_formulas": [{"formula": "PdZn", "space_group": "P4/mmm", "share_of_atoms": 0.8, "formation_energy_eV_per_atom": -0.596, "structure_is_from": "the Materials Project"}, {"formula": "NbPd2", "space_group": "Immm", "share_of_atoms": 0.1, "formation_energy_eV_per_atom": -0.436, "structure_is_from": "the Materials Project"}, {"formula": "Nb2Pd", "space_group": "Fmmm", "share_of_atoms": 0.1, "formation_energy_eV_per_atom": -0.244, "structure_is_from": "the Materials Project"}], "energy_above_that_mixture_meV_per_atom": 5}, "notes_on_the_results": {"notes": ["No lower state came from starting with parallel or opposed spins."]}, "run_times": {"relaxation_and_ground_state": ["The learned potential PET-MAD, first guess at the structure, which DFT may not use (10 atoms): 20 s on 4 vCPUs (AMD EPYC).", "r²SCAN single point, 8 runs: from 6 s (10 atoms, 288 k-points, light settings) to 18 s (10 atoms, 242 k-points, spin-polarised, light settings) on 4 vCPUs (AMD EPYC), summing to 83 s.", "r²SCAN single point, 3 runs (20 atoms, 144 k-points, spin-polarised, light settings): 12 to 18 s each on 16 vCPUs (AMD EPYC), summing to 43 s.", "r²SCAN relaxation (10 atoms, 324 k-points, 6 steps): 10 s on 16 vCPUs (AMD EPYC).", "r²SCAN single point with band energies (10 atoms, 392 k-points, bands at 175 k-points): 12 s on 16 vCPUs (AMD EPYC).", "Together these used 24 vCPU-minutes."]}}